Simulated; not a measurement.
{"material": "amorphous Ta₀.₆Y₀.₄O₂.₁ on GaN", "family": "amorphous insulators on GaN and silicon carbide", "design": {"channel": "GaN", "host": "Ta", "guest": "Y", "share": 0.4, "nitrogen": 0}, "what": "one periodic stack of amorphous Ta₀.₆Y₀.₄O₂.₁ and GaN(0001), with two interfaces", "formula": "Ga120Ta19Y13H18N120O76", "method": "Quenched from the melt with the learned potential PET-MAD, and partly relaxed in r²SCAN with the channel's inner planes held. The barriers use this stack's line-up, HSE06 edges for the channel, and dielectric-dependent PBE0 edges for the vibrating glass. The channel is two mirrored halves, whose backs are capped with hydrogen and face each other across a gap.", "check_against_measurements": {"summary": "Barriers for holes were compared with 18 photoemission values from three groups, mostly of simple oxides on GaN. A change of insulator within one group's values was 0.63 eV off, against 1.03 eV for predicting no change, but among the metal oxides alone it was hardly better than predicting no change. Barriers for electrons failed the same check (1.6 eV off, no better than no change), and oxynitrides, the interface's own dipole and the other properties are unchecked.", "properties": {"barrier for holes": {"bar": "missed, with an error in a change of 0.63 eV, where 0.5 was allowed and predicting no change gives 1.03", "least_change_taken_as_resolved": "0.65 eV"}}, "failed": {"barrier for electrons": "an error in a change of 1.63 eV, against a bar of 0.50 and 1.60 for predicting no change"}}, "known_limit": "Against 12 measured cases on GaN and SiC, ten of this method's conduction edges were within about 0.8 eV, as often high as low. MgO's was about 3 eV too low, and that of an oxide of Al and Ti 1.5 eV too high. So a change in the barrier for electrons between insulators was no better than predicting none.", "caveats": ["By our own rule, a cell is partly crystallised if its cations' strongest Bragg peak is over half a perfect crystal's. Glassy ones have 0.15 to 0.4 of it, and some lie between.", "The hybrid's gaps of these glasses can miss those of real films by about 2 eV either way. Silica's is 9.9 eV against a measured 8.9 (Afanas'ev and Stesmans, 2000), and MgO's barriers on GaN are 2.3 eV for holes and 0.1 for electrons, against a measured 1.2 and 2.8 (Supardan and colleagues, 2019)."], "against_photoemission": "This very pair wasn't compared. In the check's Ta₂O₅ on GaN, the insulator's conduction edge over the channel's valence edge is 0.78 eV above one group's measured value, and the barrier for holes is 0.44 eV above one group's measured value. This design may miss by another amount.", "quench_ps": 13.8, "partly_crystallised": false, "strongest_bragg_peak_of_the_cations": 0.297, "barriers_ev": {"electrons": 1.548, "holes": 1.057}, "r2scan_gap_at_one_k_point_ev": 2.329, "largest_force_left_ev_angstrom": 0.117, "structure_from_learned_potential": {"lattice_angstrom": [[9.567, 5.524, 0.0], [-9.567, 5.524, 0.0], [0.0, 0.0, 45.491]], "sites_fractional": [["Ga", 0.0007, 0.4977, 0.6192], ["Ga", 0.1652, 0.8306, 0.6133], ["Ga", 0.0026, 0.9993, 0.6147], ["Ga", 0.1624, 0.3263, 0.6167], ["Ga", 0.3332, 0.6688, 0.6165], ["Ga", 0.3302, 0.1653, 0.6145], ["Ga", 0.4968, 0.4975, 0.6157], ["Ga", 0.6666, 0.8334, 0.617], ["Ga", 0.4984, 0.997, 0.6184], ["Ga", 0.657, 0.3279, 0.6162], ["Ga", 0.8332, 0.6635, 0.6164], ["Ga", 0.8343, 0.1663, 0.6201], ["N", 0.1627, 0.6621, 0.602], ["N", 0.3338, 0.9993, 0.6025], ["N", 0.165, 0.1646, 0.601], ["N", 0.33, 0.498, 0.6033], ["N", 0.5005, 0.833, 0.6023], ["N", 0.4965, 0.3327, 0.601], ["N", 0.6668, 0.6647, 0.6032], ["N", 0.835, 0.0014, 0.6035], ["N", 0.6664, 0.1643, 0.6042], ["N", 0.8313, 0.4957, 0.6043], ["N", 0.9962, 0.8295, 0.6016], ["N", 0.9967, 0.331, 0.6034], ["Ga", 0.1658, 0.6648, 0.5595], ["Ga", 0.3345, 0.0004, 0.5595], ["Ga", 0.1666, 0.167, 0.5588], ["Ga", 0.3326, 0.4996, 0.56], ["Ga", 0.5, 0.8335, 0.5598], ["Ga", 0.5, 0.3337, 0.5589], ["Ga", 0.6668, 0.6667, 0.5599], ["Ga", 0.8333, 0.001, 0.5602], ["Ga", 0.6671, 0.1659, 0.5606], ["Ga", 0.8337, 0.4993, 0.5604], ["Ga", 0.9991, 0.8328, 0.5589], ["Ga", 0.9989, 0.3328, 0.5605], ["N", 0.0, 0.5, 0.5456], ["N", 0.1667, 0.8333, 0.5456], ["N", 0.0, 0.0, 0.5456], ["N", 0.1667, 0.3333, 0.5456], ["N", 0.3333, 0.6667, 0.5456], ["N", 0.3333, 0.1667, 0.5456], ["N", 0.5, 0.5, 0.5456], ["N", 0.6667, 0.8333, 0.5456], ["N", 0.5, 0.0, 0.5456], ["N", 0.6667, 0.3333, 0.5456], ["N", 0.8333, 0.6667, 0.5456], ["N", 0.8333, 0.1667, 0.5456], ["Ga", 0.0, 0.5, 0.5026], ["Ga", 0.1667, 0.8333, 0.5026], ["Ga", 0.0, 0.0, 0.5026], ["Ga", 0.1667, 0.3333, 0.5026], ["Ga", 0.3333, 0.6667, 0.5026], ["Ga", 0.3333, 0.1667, 0.5026], ["Ga", 0.5, 0.5, 0.5026], ["Ga", 0.6667, 0.8333, 0.5026], ["Ga", 0.5, 0.0, 0.5026], ["Ga", 0.6667, 0.3333, 0.5026], ["Ga", 0.8333, 0.6667, 0.5026], ["Ga", 0.8333, 0.1667, 0.5026], ["N", 0.1667, 0.6667, 0.4885], ["N", 0.3333, 1.0, 0.4885], ["N", 0.1667, 0.1667, 0.4885], ["N", 0.3333, 0.5, 0.4885], ["N", 0.5, 0.8333, 0.4885], ["N", 0.5, 0.3333, 0.4885], ["N", 0.6667, 0.6667, 0.4885], ["N", 0.8333, 1.0, 0.4885], ["N", 0.6667, 0.1667, 0.4885], ["N", 0.8333, 0.5, 0.4885], ["N", 0.0, 0.8333, 0.4885], ["N", 1.0, 0.3333, 0.4885], ["Ga", 0.1667, 0.6667, 0.4455], ["Ga", 0.3333, 1.0, 0.4455], ["Ga", 0.1667, 0.1667, 0.4455], ["Ga", 0.3333, 0.5, 0.4455], ["Ga", 0.5, 0.8333, 0.4455], ["Ga", 0.5, 0.3333, 0.4455], ["Ga", 0.6667, 0.6667, 0.4455], ["Ga", 0.8333, 1.0, 0.4455], ["Ga", 0.6667, 0.1667, 0.4455], ["Ga", 0.8333, 0.5, 0.4455], ["Ga", 0.0, 0.8333, 0.4455], ["Ga", 1.0, 0.3333, 0.4455], ["N", 0.0, 0.5, 0.4314], ["N", 0.1667, 0.8333, 0.4314], ["N", 0.0, 0.0, 0.4314], ["N", 0.1667, 0.3333, 0.4314], ["N", 0.3333, 0.6667, 0.4314], ["N", 0.3333, 0.1667, 0.4314], ["N", 0.5, 0.5, 0.4314], ["N", 0.6667, 0.8333, 0.4314], ["N", 0.5, 0.0, 0.4314], ["N", 0.6667, 0.3333, 0.4314], ["N", 0.8333, 0.6667, 0.4314], ["N", 0.8333, 0.1667, 0.4314], ["Ga", 0.0, 0.5, 0.3884], ["Ga", 0.1667, 0.8333, 0.3884], ["Ga", 0.0, 0.0, 0.3884], ["Ga", 0.1667, 0.3333, 0.3884], ["Ga", 0.3333, 0.6667, 0.3884], ["Ga", 0.3333, 0.1667, 0.3884], ["Ga", 0.5, 0.5, 0.3884], ["Ga", 0.6667, 0.8333, 0.3884], ["Ga", 0.5, 0.0, 0.3884], ["Ga", 0.6667, 0.3333, 0.3884], ["Ga", 0.8333, 0.6667, 0.3884], ["Ga", 0.8333, 0.1667, 0.3884], ["N", 0.1667, 0.6667, 0.3743], ["N", 0.3333, 1.0, 0.3743], ["N", 0.1667, 0.1667, 0.3743], ["N", 0.3333, 0.5, 0.3743], ["N", 0.5, 0.8333, 0.3743], ["N", 0.5, 0.3333, 0.3743], ["N", 0.6667, 0.6667, 0.3743], ["N", 0.8333, 1.0, 0.3743], ["N", 0.6667, 0.1667, 0.3743], ["N", 0.8333, 0.5, 0.3743], ["N", 0.0, 0.8333, 0.3743], ["N", 1.0, 0.3333, 0.3743], ["H", 0.3333, 1.0, 0.3519], ["H", 0.1667, 0.1667, 0.3519], ["H", 0.3333, 0.5, 0.3519], ["H", 0.5, 0.8333, 0.3519], ["H", 0.6667, 0.6667, 0.3519], ["H", 0.6667, 0.1667, 0.3519], ["H", 0.8333, 0.5, 0.3519], ["H", 0.0, 0.8333, 0.3519], ["H", 1.0, 0.3333, 0.3519], ["Ga", 0.9986, 0.5026, 0.0028], ["Ga", 0.1673, 0.839, 0.0013], ["Ga", 0.9985, 0.0054, 0.0006], ["Ga", 0.1655, 0.3353, 0.9987], ["Ga", 0.3318, 0.6722, 0.0001], ["Ga", 0.3319, 0.1709, 0.9996], ["Ga", 0.5008, 0.5061, 0.0004], ["Ga", 0.6657, 0.8374, 0.0012], ["Ga", 0.5008, 0.008, 0.9975], ["Ga", 0.665, 0.3378, 0.0002], ["Ga", 0.8351, 0.6716, 0.0009], ["Ga", 0.8304, 0.17, 0.002], ["N", 0.1658, 0.6706, 0.0156], ["N", 0.3348, 0.0048, 0.0136], ["N", 0.1637, 0.1704, 0.0142], ["N", 0.332, 0.5035, 0.0129], ["N", 0.4996, 0.8397, 0.013], ["N", 0.5004, 0.34, 0.0143], ["N", 0.6675, 0.6716, 0.0144], ["N", 0.8308, 0.0029, 0.0151], ["N", 0.6649, 0.1716, 0.0146], ["N", 0.8315, 0.504, 0.0144], ["N", 0.9995, 0.8389, 0.014], ["N", 0.9998, 0.3352, 0.0141], ["Ga", 0.1671, 0.6675, 0.0577], ["Ga", 0.3344, 0.001, 0.0566], ["Ga", 0.1665, 0.1673, 0.0569], ["Ga", 0.333, 0.5002, 0.0565], ["Ga", 0.4999, 0.8349, 0.0565], ["Ga", 0.5002, 0.3341, 0.0569], ["Ga", 0.6667, 0.6671, 0.0573], ["Ga", 0.8332, 0.0002, 0.0575], ["Ga", 0.6658, 0.1669, 0.0571], ["Ga", 0.8325, 0.5001, 0.0573], ["Ga", 0.0001, 0.8342, 0.0571], ["Ga", 0.0005, 0.3331, 0.0572], ["N", 0.0, 0.5, 0.0712], ["N", 0.1667, 0.8333, 0.0712], ["N", 0.0, 0.0, 0.0712], ["N", 0.1667, 0.3333, 0.0712], ["N", 0.3333, 0.6667, 0.0712], ["N", 0.3333, 0.1667, 0.0712], ["N", 0.5, 0.5, 0.0712], ["N", 0.6667, 0.8333, 0.0712], ["N", 0.5, 0.0, 0.0712], ["N", 0.6667, 0.3333, 0.0712], ["N", 0.8333, 0.6667, 0.0712], ["N", 0.8333, 0.1667, 0.0712], ["Ga", 0.0, 0.5, 0.1142], ["Ga", 0.1667, 0.8333, 0.1142], ["Ga", 0.0, 0.0, 0.1142], ["Ga", 0.1667, 0.3333, 0.1142], ["Ga", 0.3333, 0.6667, 0.1142], ["Ga", 0.3333, 0.1667, 0.1142], ["Ga", 0.5, 0.5, 0.1142], ["Ga", 0.6667, 0.8333, 0.1142], ["Ga", 0.5, 0.0, 0.1142], ["Ga", 0.6667, 0.3333, 0.1142], ["Ga", 0.8333, 0.6667, 0.1142], ["Ga", 0.8333, 0.1667, 0.1142], ["N", 0.1667, 0.6667, 0.1283], ["N", 0.3333, 1.0, 0.1283], ["N", 0.1667, 0.1667, 0.1283], ["N", 0.3333, 0.5, 0.1283], ["N", 0.5, 0.8333, 0.1283], ["N", 0.5, 0.3333, 0.1283], ["N", 0.6667, 0.6667, 0.1283], ["N", 0.8333, 1.0, 0.1283], ["N", 0.6667, 0.1667, 0.1283], ["N", 0.8333, 0.5, 0.1283], ["N", 0.0, 0.8333, 0.1283], ["N", 1.0, 0.3333, 0.1283], ["Ga", 0.1667, 0.6667, 0.1713], ["Ga", 0.3333, 1.0, 0.1713], ["Ga", 0.1667, 0.1667, 0.1713], ["Ga", 0.3333, 0.5, 0.1713], ["Ga", 0.5, 0.8333, 0.1713], ["Ga", 0.5, 0.3333, 0.1713], ["Ga", 0.6667, 0.6667, 0.1713], ["Ga", 0.8333, 1.0, 0.1713], ["Ga", 0.6667, 0.1667, 0.1713], ["Ga", 0.8333, 0.5, 0.1713], ["Ga", 0.0, 0.8333, 0.1713], ["Ga", 1.0, 0.3333, 0.1713], ["N", 0.0, 0.5, 0.1853], ["N", 0.1667, 0.8333, 0.1853], ["N", 0.0, 0.0, 0.1853], ["N", 0.1667, 0.3333, 0.1853], ["N", 0.3333, 0.6667, 0.1853], ["N", 0.3333, 0.1667, 0.1853], ["N", 0.5, 0.5, 0.1853], ["N", 0.6667, 0.8333, 0.1853], ["N", 0.5, 0.0, 0.1853], ["N", 0.6667, 0.3333, 0.1853], ["N", 0.8333, 0.6667, 0.1853], ["N", 0.8333, 0.1667, 0.1853], ["Ga", 0.0, 0.5, 0.2284], ["Ga", 0.1667, 0.8333, 0.2284], ["Ga", 0.0, 0.0, 0.2284], ["Ga", 0.1667, 0.3333, 0.2284], ["Ga", 0.3333, 0.6667, 0.2284], ["Ga", 0.3333, 0.1667, 0.2284], ["Ga", 0.5, 0.5, 0.2284], ["Ga", 0.6667, 0.8333, 0.2284], ["Ga", 0.5, 0.0, 0.2284], ["Ga", 0.6667, 0.3333, 0.2284], ["Ga", 0.8333, 0.6667, 0.2284], ["Ga", 0.8333, 0.1667, 0.2284], ["N", 0.1667, 0.6667, 0.2424], ["N", 0.3333, 1.0, 0.2424], ["N", 0.1667, 0.1667, 0.2424], ["N", 0.3333, 0.5, 0.2424], ["N", 0.5, 0.8333, 0.2424], ["N", 0.5, 0.3333, 0.2424], ["N", 0.6667, 0.6667, 0.2424], ["N", 0.8333, 1.0, 0.2424], ["N", 0.6667, 0.1667, 0.2424], ["N", 0.8333, 0.5, 0.2424], ["N", 0.0, 0.8333, 0.2424], ["N", 1.0, 0.3333, 0.2424], ["H", 0.3333, 1.0, 0.2649], ["H", 0.1667, 0.1667, 0.2649], ["H", 0.3333, 0.5, 0.2649], ["H", 0.5, 0.8333, 0.2649], ["H", 0.6667, 0.6667, 0.2649], ["H", 0.6667, 0.1667, 0.2649], ["H", 0.8333, 0.5, 0.2649], ["H", 0.0, 0.8333, 0.2649], ["H", 1.0, 0.3333, 0.2649], ["O", 0.6782, 0.8387, 0.9591], ["O", 0.9629, 0.0136, 0.9607], ["O", 0.6319, 0.28, 0.7589], ["Ta", 0.7837, 0.8621, 0.7417], ["Y", 0.6509, 0.9834, 0.6873], ["Y", 0.1851, 0.4859, 0.681], ["O", 0.3914, 0.8056, 0.7707], ["O", 0.7579, 0.6716, 0.7307], ["Ta", 0.1367, 0.3438, 0.9176], ["Ta", 0.6702, 0.0662, 0.8218], ["Y", 0.664, 0.6652, 0.6844], ["O", 0.8207, 0.0448, 0.8584], ["O", 0.557, 0.8794, 0.8302], ["O", 0.8447, 0.6948, 0.874], ["O", 0.3517, 0.3772, 0.7074], ["O", 0.3655, 0.0678, 0.7626], ["O", 0.7461, 0.2337, 0.8506], ["O", 0.6748, 0.8327, 0.6568], ["O", 0.4721, 0.9363, 0.7211], ["Y", 0.3423, 0.7624, 0.8158], ["Ta", 0.9786, 0.5678, 0.8041], ["O", 0.9462, 0.5399, 0.8472], ["O", 0.6375, 0.4386, 0.7055], ["Ta", 0.2357, 0.4283, 0.7991], ["Ta", 0.6473, 0.1961, 0.9328], ["Ta", 0.009, 0.8378, 0.678], ["O", 0.6224, 0.3227, 0.6563], ["O", 0.5249, 0.0474, 0.9576], ["O", 0.1161, 0.8428, 0.7107], ["O", 0.6614, 0.3366, 0.9593], ["O", 0.2448, 0.692, 0.8601], ["O", 0.4248, 0.1617, 0.7052], ["Y", 0.6247, 0.6326, 0.8057], ["Y", 0.8718, 0.2575, 0.7522], ["Ta", 0.1464, 0.6651, 0.9433], ["O", 0.1406, 0.3018, 0.6565], ["O", 0.5856, 0.7738, 0.7127], ["O", 0.6223, 0.4535, 0.8311], ["Y", 0.998, 0.1297, 0.6878], ["Ta", 0.8558, 0.8616, 0.8665], ["O", 0.8144, 0.3354, 0.9057], ["O", 0.3299, 0.1983, 0.9615], ["O", 0.152, 0.8184, 0.9611], ["O", 0.0405, 0.9977, 0.6556], ["O", 0.0878, 0.3148, 0.77], ["O", 0.823, 0.0423, 0.7262], ["O", 0.1387, 0.1186, 0.7296], ["O", 0.7057, 0.0692, 0.91], ["O", 0.1845, 0.5372, 0.9131], ["Y", 0.1352, 0.9176, 0.7631], ["O", 0.0623, 0.6731, 0.9052], ["O", 0.529, 0.0994, 0.8127], ["O", 0.6955, 0.1834, 0.7132], ["O", 0.7806, 0.8112, 0.8303], ["O", 0.773, 0.8484, 0.9089], ["O", 0.502, 0.4929, 0.6571], ["Ta", 0.4297, 0.7142, 0.7426], ["O", 0.4051, 0.578, 0.8147], ["O", 0.0749, 0.3209, 0.7156], ["O", 0.8963, 0.392, 0.7898], ["O", 0.8234, 0.6775, 0.9593], ["Y", 0.3057, 0.8342, 0.685], ["O", 0.7605, 0.0938, 0.7865], ["O", 0.1439, 0.0303, 0.8034], ["Ta", 0.8245, 0.0137, 0.9384], ["O", 0.9704, 0.1589, 0.9115], ["O", 0.9989, 0.4838, 0.6602], ["O", 0.8809, 0.8782, 0.6998], ["Y", 0.487, 0.2684, 0.799], ["O", 0.9275, 0.8989, 0.7653], ["O", 0.8067, 0.1507, 0.9611], ["O", 0.5263, 0.5425, 0.9591], ["O", 0.3345, 0.5289, 0.7572], ["O", 0.8533, 0.604, 0.7812], ["Ta", 0.1735, 0.1286, 0.8364], ["O", 0.6351, 0.5358, 0.9082], ["O", 0.282, 0.3352, 0.9029], ["O", 0.6233, 0.7714, 0.7671], ["O", 0.8534, 0.6754, 0.6598], ["O", 0.3106, 0.6859, 0.9604], ["O", 0.3568, 0.199, 0.8421], ["O", 0.5809, 0.4727, 0.7714], ["Ta", 0.8426, 0.2013, 0.8807], ["O", 0.1552, 0.3432, 0.9577], ["O", 0.1302, 0.7535, 0.7948], ["O", 0.4882, 0.9794, 0.6585], ["Ta", 0.0878, 0.5655, 0.877], ["O", 0.3344, 0.1953, 0.6543], ["Y", 0.7214, 0.4561, 0.8707], ["Ta", 0.6873, 0.6744, 0.9367], ["Ta", 0.4605, 0.323, 0.6803], ["O", 0.8701, 0.4568, 0.7301], ["O", 0.2845, 0.6624, 0.7142], ["Ta", 0.7305, 0.4977, 0.7468], ["O", 0.3061, 0.3033, 0.7787], ["O", 0.1478, 0.8249, 0.6538], ["O", 0.1506, 0.5382, 0.8079], ["O", 0.0374, 0.3608, 0.8765], ["O", 0.3164, 0.6746, 0.6562], ["O", 0.1605, 0.2929, 0.8299], ["O", 0.8312, 0.1569, 0.6616], ["Ta", 0.5092, 0.1178, 0.7347], ["Ta", 0.2184, 0.3011, 0.7407], ["O", 0.051, 0.9942, 0.8649], ["Y", 0.799, 0.3704, 0.6853], ["Y", 0.4487, 0.3362, 0.9301], ["O", 0.0048, 0.516, 0.9623], ["O", 0.5387, 0.2264, 0.9062]]}, "structure_after_r2scan": {"lattice_angstrom": [[9.567, 5.524, 0.0], [-9.567, 5.524, 0.0], [0.0, 0.0, 45.491]], "sites_fractional": [["Ga", 0.0034, 0.4971, 0.6188], ["Ga", 0.1687, 0.8305, 0.6134], ["Ga", 0.0056, 0.9988, 0.6148], ["Ga", 0.1658, 0.3268, 0.617], ["Ga", 0.3357, 0.6684, 0.6166], ["Ga", 0.3333, 0.1651, 0.615], ["Ga", 0.5002, 0.497, 0.6161], ["Ga", 0.6694, 0.8321, 0.6171], ["Ga", 0.5023, 0.9967, 0.6184], ["Ga", 0.6605, 0.3276, 0.616], ["Ga", 0.8368, 0.6636, 0.6164], ["Ga", 0.8377, 0.1653, 0.6199], ["N", 0.1654, 0.6619, 0.602], ["N", 0.3372, 0.9994, 0.6026], ["N", 0.1682, 0.1645, 0.6012], ["N", 0.3335, 0.4979, 0.6034], ["N", 0.5034, 0.8324, 0.6024], ["N", 0.4993, 0.3321, 0.6012], ["N", 0.6698, 0.6638, 0.6032], ["N", 0.8379, 0.0005, 0.6034], ["N", 0.6697, 0.1639, 0.604], ["N", 0.8341, 0.4957, 0.6041], ["N", 0.9995, 0.8295, 0.6016], ["N", 0.9999, 0.3305, 0.6033], ["Ga", 0.1661, 0.6648, 0.5595], ["Ga", 0.335, 0.0006, 0.5596], ["Ga", 0.167, 0.1671, 0.559], ["Ga", 0.3331, 0.4997, 0.5602], ["Ga", 0.5004, 0.8335, 0.5599], ["Ga", 0.5002, 0.3336, 0.5591], ["Ga", 0.6671, 0.6665, 0.56], ["Ga", 0.8337, 0.0009, 0.5603], ["Ga", 0.6675, 0.1657, 0.5607], ["Ga", 0.834, 0.4994, 0.5604], ["Ga", 0.9994, 0.8328, 0.559], ["Ga", 0.9994, 0.3327, 0.5605], ["N", 0.0, 0.5, 0.5456], ["N", 0.1667, 0.8333, 0.5456], ["N", 0.0, 0.0, 0.5456], ["N", 0.1667, 0.3333, 0.5456], ["N", 0.3333, 0.6667, 0.5456], ["N", 0.3333, 0.1667, 0.5456], ["N", 0.5, 0.5, 0.5456], ["N", 0.6667, 0.8333, 0.5456], ["N", 0.5, 0.0, 0.5456], ["N", 0.6667, 0.3333, 0.5456], ["N", 0.8333, 0.6667, 0.5456], ["N", 0.8333, 0.1667, 0.5456], ["Ga", 0.0, 0.5, 0.5026], ["Ga", 0.1667, 0.8333, 0.5026], ["Ga", 0.0, 0.0, 0.5026], ["Ga", 0.1667, 0.3333, 0.5026], ["Ga", 0.3333, 0.6667, 0.5026], ["Ga", 0.3333, 0.1667, 0.5026], ["Ga", 0.5, 0.5, 0.5026], ["Ga", 0.6667, 0.8333, 0.5026], ["Ga", 0.5, 0.0, 0.5026], ["Ga", 0.6667, 0.3333, 0.5026], ["Ga", 0.8333, 0.6667, 0.5026], ["Ga", 0.8333, 0.1667, 0.5026], ["N", 0.1667, 0.6667, 0.4885], ["N", 0.3333, 1.0, 0.4885], ["N", 0.1667, 0.1667, 0.4885], ["N", 0.3333, 0.5, 0.4885], ["N", 0.5, 0.8333, 0.4885], ["N", 0.5, 0.3333, 0.4885], ["N", 0.6667, 0.6667, 0.4885], ["N", 0.8333, 1.0, 0.4885], ["N", 0.6667, 0.1667, 0.4885], ["N", 0.8333, 0.5, 0.4885], ["N", 0.0, 0.8333, 0.4885], ["N", 1.0, 0.3333, 0.4885], ["Ga", 0.1667, 0.6667, 0.4455], ["Ga", 0.3333, 1.0, 0.4455], ["Ga", 0.1667, 0.1667, 0.4455], ["Ga", 0.3333, 0.5, 0.4455], ["Ga", 0.5, 0.8333, 0.4455], ["Ga", 0.5, 0.3333, 0.4455], ["Ga", 0.6667, 0.6667, 0.4455], ["Ga", 0.8333, 1.0, 0.4455], ["Ga", 0.6667, 0.1667, 0.4455], ["Ga", 0.8333, 0.5, 0.4455], ["Ga", 0.0, 0.8333, 0.4455], ["Ga", 1.0, 0.3333, 0.4455], ["N", 0.0, 0.5, 0.4314], ["N", 0.1667, 0.8333, 0.4314], ["N", 0.0, 0.0, 0.4314], ["N", 0.1667, 0.3333, 0.4314], ["N", 0.3333, 0.6667, 0.4314], ["N", 0.3333, 0.1667, 0.4314], ["N", 0.5, 0.5, 0.4314], ["N", 0.6667, 0.8333, 0.4314], ["N", 0.5, 0.0, 0.4314], ["N", 0.6667, 0.3333, 0.4314], ["N", 0.8333, 0.6667, 0.4314], ["N", 0.8333, 0.1667, 0.4314], ["Ga", 0.0, 0.5, 0.3884], ["Ga", 0.1667, 0.8333, 0.3884], ["Ga", 0.0, 0.0, 0.3884], ["Ga", 0.1667, 0.3333, 0.3884], ["Ga", 0.3333, 0.6667, 0.3884], ["Ga", 0.3333, 0.1667, 0.3884], ["Ga", 0.5, 0.5, 0.3884], ["Ga", 0.6667, 0.8333, 0.3884], ["Ga", 0.5, 0.0, 0.3884], ["Ga", 0.6667, 0.3333, 0.3884], ["Ga", 0.8333, 0.6667, 0.3884], ["Ga", 0.8333, 0.1667, 0.3884], ["N", 0.1667, 0.6667, 0.3743], ["N", 0.3333, 1.0, 0.3743], ["N", 0.1667, 0.1667, 0.3743], ["N", 0.3333, 0.5, 0.3743], ["N", 0.5, 0.8333, 0.3743], ["N", 0.5, 0.3333, 0.3743], ["N", 0.6667, 0.6667, 0.3743], ["N", 0.8333, 1.0, 0.3743], ["N", 0.6667, 0.1667, 0.3743], ["N", 0.8333, 0.5, 0.3743], ["N", 0.0, 0.8333, 0.3743], ["N", 1.0, 0.3333, 0.3743], ["H", 0.3333, 1.0, 0.3519], ["H", 0.1667, 0.1667, 0.3519], ["H", 0.3333, 0.5, 0.3519], ["H", 0.5, 0.8333, 0.3519], ["H", 0.6667, 0.6667, 0.3519], ["H", 0.6667, 0.1667, 0.3519], ["H", 0.8333, 0.5, 0.3519], ["H", 0.0, 0.8333, 0.3519], ["H", 1.0, 0.3333, 0.3519], ["Ga", 0.9986, 0.5009, 0.0021], ["Ga", 0.1669, 0.8371, 0.0009], ["Ga", 0.9985, 0.0035, 0.0005], ["Ga", 0.1653, 0.3331, 0.9986], ["Ga", 0.3319, 0.6703, 0.0001], ["Ga", 0.3315, 0.1693, 0.9995], ["Ga", 0.5005, 0.5038, 0.0], ["Ga", 0.6653, 0.8347, 0.0009], ["Ga", 0.4997, 0.004, 0.9984], ["Ga", 0.6642, 0.3346, 0.9996], ["Ga", 0.8345, 0.6693, 0.0005], ["Ga", 0.8295, 0.1672, 0.0017], ["N", 0.1654, 0.6687, 0.0154], ["N", 0.334, 0.0029, 0.0137], ["N", 0.1635, 0.1685, 0.0142], ["N", 0.332, 0.5015, 0.0128], ["N", 0.4998, 0.8368, 0.0134], ["N", 0.5008, 0.3383, 0.0141], ["N", 0.6674, 0.6694, 0.0143], ["N", 0.8304, 0.0006, 0.015], ["N", 0.6646, 0.1696, 0.0146], ["N", 0.8312, 0.5017, 0.0139], ["N", 0.9991, 0.8367, 0.0138], ["N", 0.9992, 0.3334, 0.0139], ["Ga", 0.1669, 0.6672, 0.0575], ["Ga", 0.334, 0.0007, 0.0566], ["Ga", 0.1664, 0.1671, 0.0568], ["Ga", 0.333, 0.4999, 0.0565], ["Ga", 0.5, 0.8343, 0.0566], ["Ga", 0.5003, 0.334, 0.0568], ["Ga", 0.6667, 0.6669, 0.0572], ["Ga", 0.833, 0.9999, 0.0574], ["Ga", 0.6659, 0.1669, 0.0571], ["Ga", 0.8324, 0.4998, 0.057], ["Ga", 1.0, 0.834, 0.057], ["Ga", 0.0004, 0.3331, 0.057], ["N", 0.0, 0.5, 0.0712], ["N", 0.1667, 0.8333, 0.0712], ["N", 0.0, 0.0, 0.0712], ["N", 0.1667, 0.3333, 0.0712], ["N", 0.3333, 0.6667, 0.0712], ["N", 0.3333, 0.1667, 0.0712], ["N", 0.5, 0.5, 0.0712], ["N", 0.6667, 0.8333, 0.0712], ["N", 0.5, 0.0, 0.0712], ["N", 0.6667, 0.3333, 0.0712], ["N", 0.8333, 0.6667, 0.0712], ["N", 0.8333, 0.1667, 0.0712], ["Ga", 0.0, 0.5, 0.1142], ["Ga", 0.1667, 0.8333, 0.1142], ["Ga", 0.0, 0.0, 0.1142], ["Ga", 0.1667, 0.3333, 0.1142], ["Ga", 0.3333, 0.6667, 0.1142], ["Ga", 0.3333, 0.1667, 0.1142], ["Ga", 0.5, 0.5, 0.1142], ["Ga", 0.6667, 0.8333, 0.1142], ["Ga", 0.5, 0.0, 0.1142], ["Ga", 0.6667, 0.3333, 0.1142], ["Ga", 0.8333, 0.6667, 0.1142], ["Ga", 0.8333, 0.1667, 0.1142], ["N", 0.1667, 0.6667, 0.1283], ["N", 0.3333, 1.0, 0.1283], ["N", 0.1667, 0.1667, 0.1283], ["N", 0.3333, 0.5, 0.1283], ["N", 0.5, 0.8333, 0.1283], ["N", 0.5, 0.3333, 0.1283], ["N", 0.6667, 0.6667, 0.1283], ["N", 0.8333, 1.0, 0.1283], ["N", 0.6667, 0.1667, 0.1283], ["N", 0.8333, 0.5, 0.1283], ["N", 0.0, 0.8333, 0.1283], ["N", 1.0, 0.3333, 0.1283], ["Ga", 0.1667, 0.6667, 0.1713], ["Ga", 0.3333, 1.0, 0.1713], ["Ga", 0.1667, 0.1667, 0.1713], ["Ga", 0.3333, 0.5, 0.1713], ["Ga", 0.5, 0.8333, 0.1713], ["Ga", 0.5, 0.3333, 0.1713], ["Ga", 0.6667, 0.6667, 0.1713], ["Ga", 0.8333, 1.0, 0.1713], ["Ga", 0.6667, 0.1667, 0.1713], ["Ga", 0.8333, 0.5, 0.1713], ["Ga", 0.0, 0.8333, 0.1713], ["Ga", 1.0, 0.3333, 0.1713], ["N", 0.0, 0.5, 0.1853], ["N", 0.1667, 0.8333, 0.1853], ["N", 0.0, 0.0, 0.1853], ["N", 0.1667, 0.3333, 0.1853], ["N", 0.3333, 0.6667, 0.1853], ["N", 0.3333, 0.1667, 0.1853], ["N", 0.5, 0.5, 0.1853], ["N", 0.6667, 0.8333, 0.1853], ["N", 0.5, 0.0, 0.1853], ["N", 0.6667, 0.3333, 0.1853], ["N", 0.8333, 0.6667, 0.1853], ["N", 0.8333, 0.1667, 0.1853], ["Ga", 0.0, 0.5, 0.2284], ["Ga", 0.1667, 0.8333, 0.2284], ["Ga", 0.0, 0.0, 0.2284], ["Ga", 0.1667, 0.3333, 0.2284], ["Ga", 0.3333, 0.6667, 0.2284], ["Ga", 0.3333, 0.1667, 0.2284], ["Ga", 0.5, 0.5, 0.2284], ["Ga", 0.6667, 0.8333, 0.2284], ["Ga", 0.5, 0.0, 0.2284], ["Ga", 0.6667, 0.3333, 0.2284], ["Ga", 0.8333, 0.6667, 0.2284], ["Ga", 0.8333, 0.1667, 0.2284], ["N", 0.1667, 0.6667, 0.2424], ["N", 0.3333, 1.0, 0.2424], ["N", 0.1667, 0.1667, 0.2424], ["N", 0.3333, 0.5, 0.2424], ["N", 0.5, 0.8333, 0.2424], ["N", 0.5, 0.3333, 0.2424], ["N", 0.6667, 0.6667, 0.2424], ["N", 0.8333, 1.0, 0.2424], ["N", 0.6667, 0.1667, 0.2424], ["N", 0.8333, 0.5, 0.2424], ["N", 0.0, 0.8333, 0.2424], ["N", 1.0, 0.3333, 0.2424], ["H", 0.3333, 1.0, 0.2649], ["H", 0.1667, 0.1667, 0.2649], ["H", 0.3333, 0.5, 0.2649], ["H", 0.5, 0.8333, 0.2649], ["H", 0.6667, 0.6667, 0.2649], ["H", 0.6667, 0.1667, 0.2649], ["H", 0.8333, 0.5, 0.2649], ["H", 0.0, 0.8333, 0.2649], ["H", 1.0, 0.3333, 0.2649], ["O", 0.6772, 0.8317, 0.9589], ["O", 0.963, 0.0075, 0.9607], ["O", 0.6487, 0.278, 0.7593], ["Ta", 0.7957, 0.862, 0.7418], ["Y", 0.6613, 0.982, 0.6872], ["Y", 0.1879, 0.4879, 0.6814], ["O", 0.4045, 0.8072, 0.7705], ["O", 0.7695, 0.6703, 0.731], ["Ta", 0.139, 0.3362, 0.9176], ["Ta", 0.6875, 0.0573, 0.8216], ["Y", 0.6734, 0.6638, 0.6848], ["O", 0.821, 0.0392, 0.8586], ["O", 0.5769, 0.8674, 0.8277], ["O", 0.8594, 0.701, 0.8757], ["O", 0.366, 0.3762, 0.7077], ["O", 0.3791, 0.0703, 0.7629], ["O", 0.7569, 0.2308, 0.8491], ["O", 0.6812, 0.8295, 0.6567], ["O", 0.4837, 0.9352, 0.721], ["Y", 0.3593, 0.7676, 0.8157], ["Ta", 0.9971, 0.5691, 0.8041], ["O", 0.9649, 0.5448, 0.8473], ["O", 0.6497, 0.438, 0.7056], ["Ta", 0.25, 0.4271, 0.799], ["Ta", 0.6382, 0.1772, 0.9333], ["Ta", 0.0176, 0.8387, 0.678], ["O", 0.6307, 0.3212, 0.6562], ["O", 0.5195, 0.0305, 0.9586], ["O", 0.126, 0.8435, 0.7105], ["O", 0.6567, 0.3242, 0.9589], ["O", 0.2699, 0.6885, 0.8603], ["O", 0.4392, 0.1609, 0.7055], ["Y", 0.6376, 0.6362, 0.8057], ["Y", 0.8855, 0.257, 0.7523], ["Ta", 0.1521, 0.6639, 0.9429], ["O", 0.1496, 0.3055, 0.6568], ["O", 0.5972, 0.7735, 0.713], ["O", 0.6397, 0.457, 0.8314], ["Y", 0.009, 0.1315, 0.688], ["Ta", 0.8681, 0.8664, 0.8667], ["O", 0.8039, 0.3235, 0.9055], ["O", 0.3296, 0.1951, 0.9614], ["O", 0.1535, 0.8145, 0.9609], ["O", 0.0462, 0.9975, 0.6554], ["O", 0.1019, 0.3157, 0.7701], ["O", 0.8351, 0.0424, 0.7261], ["O", 0.1508, 0.1191, 0.7292], ["O", 0.7043, 0.0601, 0.91], ["O", 0.1915, 0.5314, 0.9133], ["Y", 0.1478, 0.9171, 0.7634], ["O", 0.0785, 0.6746, 0.9039], ["O", 0.542, 0.0864, 0.8124], ["O", 0.7065, 0.1812, 0.7131], ["O", 0.8031, 0.8126, 0.83], ["O", 0.7757, 0.8443, 0.9089], ["O", 0.5123, 0.4917, 0.6572], ["Ta", 0.4407, 0.7152, 0.7423], ["O", 0.4191, 0.5757, 0.8143], ["O", 0.0869, 0.3214, 0.7159], ["O", 0.9122, 0.3929, 0.7899], ["O", 0.8232, 0.6724, 0.9589], ["Y", 0.3155, 0.8374, 0.685], ["O", 0.7805, 0.091, 0.7867], ["O", 0.1529, 0.0311, 0.8034], ["Ta", 0.8242, 0.0067, 0.9383], ["O", 0.9692, 0.153, 0.9115], ["O", 0.0035, 0.4831, 0.6597], ["O", 0.8887, 0.8771, 0.6998], ["Y", 0.5058, 0.2647, 0.7997], ["O", 0.9399, 0.8973, 0.7651], ["O", 0.8036, 0.1417, 0.9611], ["O", 0.527, 0.5354, 0.9587], ["O", 0.3475, 0.5299, 0.7566], ["O", 0.874, 0.6056, 0.7801], ["Ta", 0.1884, 0.129, 0.8366], ["O", 0.6383, 0.5286, 0.9079], ["O", 0.2817, 0.3229, 0.9026], ["O", 0.6354, 0.7709, 0.7671], ["O", 0.862, 0.6771, 0.6595], ["O", 0.3145, 0.6826, 0.9603], ["O", 0.3718, 0.1935, 0.8415], ["O", 0.5991, 0.4713, 0.7726], ["Ta", 0.8432, 0.1998, 0.8811], ["O", 0.1548, 0.3364, 0.9577], ["O", 0.1469, 0.7568, 0.795], ["O", 0.4984, 0.9794, 0.6585], ["Ta", 0.1084, 0.5668, 0.8765], ["O", 0.343, 0.1936, 0.6547], ["Y", 0.7431, 0.4699, 0.8704], ["Ta", 0.6867, 0.6679, 0.9363], ["Ta", 0.4718, 0.3213, 0.6806], ["O", 0.8832, 0.4552, 0.7297], ["O", 0.2946, 0.6646, 0.7142], ["Ta", 0.7459, 0.4982, 0.747], ["O", 0.3213, 0.3051, 0.7785], ["O", 0.1571, 0.8277, 0.6538], ["O", 0.1671, 0.5414, 0.8073], ["O", 0.0389, 0.357, 0.8773], ["O", 0.3197, 0.6745, 0.6561], ["O", 0.1762, 0.2938, 0.8302], ["O", 0.84, 0.1565, 0.6613], ["Ta", 0.5227, 0.1166, 0.7352], ["Ta", 0.232, 0.3012, 0.7407], ["O", 0.0623, 0.9974, 0.8654], ["Y", 0.8067, 0.3676, 0.6853], ["Y", 0.4511, 0.3263, 0.9295], ["O", 0.0085, 0.5146, 0.9615], ["O", 0.5189, 0.1928, 0.9081]]}, "definitions": "The barrier for holes is the channel's valence edge less the insulator's, and that for electrons is the insulator's conduction edge less the channel's. By our own rule, the glass's valence edge passes over one filled level for every 20 anions, which in oxides usually puts it 0.2 to 0.7 eV under the highest, and with nitrogen can put it further. Its conduction edge passes over up to as many empty levels that are spread over fewer than ten atoms.", "run_times": ["r²SCAN and HSE06 on the channel's crystal (4 atoms): 11 s on 16 vCPUs (Intel Xeon).", "melt, quench and vibrations of the glass with PET-MAD, 6 runs (99 atoms): 1,060 to 2,200 s each on 4 vCPUs (AMD EPYC, Intel Xeon).", "r²SCAN relaxation of the glass in the DFT code, 6 runs (99 atoms): 220 to 513 s each on 16 vCPUs (AMD EPYC, Intel Xeon).", "levels of the glass in the DFT code, once with HSE06 and twice with dielectric-dependent PBE0, 6 runs (99 atoms): 176 to 459 s each on 16 vCPUs (AMD EPYC, Intel Xeon).", "melt and quench of the insulator on the channel with PET-MAD, 10 runs (276 atoms): 1,304 to 1,687 s each on 16 vCPUs (AMD EPYC).", "r²SCAN relaxation of the stack in the DFT code, 10 runs (366 atoms): 372 to 1,172 s each on 16 vCPUs (AMD EPYC, Intel Xeon)."]}